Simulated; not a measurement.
{"formula": "BaPr2Sc2O7", "space_group": "P4_2/mnm", "property": "point defect", "of": {"defect": "Tb on Pr's site"}, "method": {"name": "HSE06 supercell at one k-point, with the atoms held where r²SCAN left them after a search in PBEsol, and corrected for its size, with the 4f electrons of Tb held in the core, as many as Tb³⁺ has", "program": "VASP 6.6.1, with our DFT code for the band gap and the permittivities, and pydefect 0.10.1 for the correction", "known_error": "This sort of defect wasn't checked systematically, but donors' levels deeper than 0.1 eV were 0.3 eV from measured ones on average, and anion vacancies' 0.5 eV; any level at which the 4f shell of Tb gains or loses an electron is missing, and so is any charge that needs one."}, "notes": ["An electron that might trap itself beside it wasn't sought. This Tb has no valence electron left to give once the defect's charge is 0, so at +2 the further holes are on the host's atoms. Only the nearest neighbours are listed, so longer bonds may be left out.", "The remaining notes are on the crystal's structure and ground state.", "Pr is calculated as trivalent, with its 4f electrons held in the core, so their moment and levels are left out. Its PAW file is pslibrary's, regenerated with an added f projector that was set by agreement with VASP.", "Pr's filled 4f level can really lie above the anions' bands, and narrow the gap greatly.", "The gap in r²SCAN is usually too narrow, unless a real 4f level lies inside it."], "caution": "Some of these results are doubtful; see the notes after them.", "values": {"host_band_gap_eV": 5.18, "stable_charges": null, "transition_levels": [{"charges": "+2/0", "above_valence_band_eV": null, "below_conduction_band_eV": null}]}, "structure": {"cell": {"a": 5.812, "c": 20.51}, "sites": [["Ba", "4f", 0.2408, 0.2408, 0], ["Pr", "8j", 0.2278, 0.2278, 0.1836], ["Sc", "8j", 0.2436, 0.2436, 0.3996], ["O", "4e", 0, 0, 0.0939], ["O", "4e", 0, 0, 0.3736], ["O", "4g", 0.283, 0.717, 0], ["O", "8h", 0, 0.5, 0.1116], ["O", "8j", 0.3087, 0.3087, 0.2918]], "relaxed_in": "r²SCAN", "starting_structure": "a calculated one from the Materials Project"}, "ground_state": {"method": "r²SCAN", "program": "our DFT code", "energy_above_hull_meV_per_atom": 0, "magnetic_order_without_4f_moments": "none"}, "notes_on_the_results": {"notes": ["Charges from +2 to −2 were calculated, in a supercell of 192 atoms whose images lie 11.6 Å apart. There, at one mean-value k-point, away from Γ, VASP relaxed 17 defect structures with PBEsol, and then, with r²SCAN, the best at each charge that the defect held. A relaxation stops, often at its first step in the second functional, once it is predicted to gain under 4 meV more in the first or 8 meV in the second, and that gain is counted. One that runs out of steps may have up to 50 meV left. The size correction (after Kumagai and Oba) uses a static permittivity of 21.", "VASP then ran HSE06 on three of the defect's structures and on the perfect cell, with the atoms held. Those are the states that were stable in r²SCAN or might become so, and the hybrid hasn't tested any other charge. The valence-band top is the perfect cell's highest level, moved by r²SCAN's step from its k-point to the true top, and the gap of 5.2 eV is HSE06's by our DFT code. The 4f electrons of Pr are held in the core, so any band edge, level or trapping that they would bring is left out.", "The study in r²SCAN has these doubts. A hole traps itself beside it by 0.56 eV, and in the perfect crystal by 0.47 eV, so the defect hardly binds it, and the energy and levels at a charge of +1 aren't counted. Whether a charge more positive than 0 is stable isn't known, since that turns on an energy that this method can't give. The hybrid ran only on its structures, so a level beside a charge of +1 isn't settled here either.", "As the Fermi level rises through the gap, the defect's charge seems to go from +2 to 0. (+2/0) isn't settled, and came out 0.41 eV above the valence-band top and 4.76 eV below the conduction-band bottom. It takes more than one electron at once, but there the charge +1 lies 0.08 eV higher, so near that a negative U isn't shown. No negative state was found to be stable in the gap.", "Counting from the valence-band top, the study from r²SCAN's energies, in the same gap, has (+2/+1) unsettled at 0.00 eV; (+1/0) at 0.55 eV. That study's energy at a charge of +1 isn't plain r²SCAN's, whose self-interaction tends to spread a carrier. The trapped hole's energy is taken from its orbital, as calculated in the same structure without that carrier. Not all of that study's levels are settled.", "At a charge of 0, it has 7 O at 2.23 to 2.54 Å, where Pr had 7 O at 2.32 to 2.62 Å. At a charge of +2, it has 7 O at 2.31 to 2.44 Å, where Pr had 7 O at 2.32 to 2.62 Å, and lies 0.3 Å off the site, and one O atom has moved 1.1 Å towards the defect's site, and two O have formed a bond of 1.50 Å.", "At a charge of +2, HSE06 leaves a force of 0.8 eV/Å, net of any in the perfect cell, on an atom, so that state might gain up to some tenths of an eV by relaxing. With self-interaction taken out, the study in r²SCAN traps a hole 0.55 eV from the valence-band top, at a charge of +1. Methods can differ by half an eV or more on such a carrier, even on one structure.", "The 4f electrons of Tb are held in the core, so any band edge, level or trapping that they would bring is left out. A real Pr ion may take a hole itself, and turn tetravalent, so a state or level that has holes on other atoms may not be real.", "HSE06 often makes so wide a gap too narrow, by a few tenths of an eV or, in the widest, by over 2 eV, so levels may lie further from one edge or both than is given, and one just inside the true gap may be missed."]}, "run_times": {"this_property": ["Our DFT code, r²SCAN single point (48 atoms, 16 k-points): 26 s on 4 vCPUs (AMD EPYC).", "Our DFT code, HSE06 single point with band energies (48 atoms, 16 k-points, bands at 1 k-point): 3.0 min on 32 vCPUs (Intel Xeon).", "Our DFT code, r²SCAN single point with band energies (48 atoms, 36 k-points, bands at 4 k-points): 16 s on 16 vCPUs (AMD EPYC).", "Our DFT code, r²SCAN DFPT Γ-point phonons, permittivity and Born charges with their ground state (48 atoms, 16 k-points, 16-point k-mesh for the field's response in a reduced basis): 40 min on 16 vCPUs (AMD EPYC).", "pydefect, finite-size charge corrections, 25 runs: 2 to 10 s each on 4 vCPUs, summing to 1.8 min.", "Its runs, timed or not, include those on the perfect crystal, and the semilocal search for the defect's structures."]}}